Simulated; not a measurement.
{"formula": "BaAl(BO3)F2", "space_group": "P-62c", "property": "infrared spectrum", "method": {"name": "r²SCAN, from the harmonic vibrations at Γ and the Born charges", "program": "dft", "known_error": "In our tests of r²SCAN on 200 measured infrared and Raman lines of 41 crystals, half of the frequencies were within 1.6% and nine in ten within 7%, soft ones worst, but no intensity was compared with a measurement."}, "notes": ["By symmetry, the optical modes are 3A1′ + 5E″, seen in Raman spectra alone; 4A2″, seen in infrared spectra alone; 10E′, seen in both Raman and infrared spectra; and 4A1″ + 4A2′, seen in neither.", "Only a few kinds of bond are examined in naming a mode's motion, so it may also stretch others.", "The lines are at their harmonic, transverse frequencies. Stability away from Γ wasn't calculated. Intensities are areas, averaged over directions and for a mole of the formula as it's written. A relative one has the largest as 100, and is null where symmetry forbids the line. Brackets give the direction of the field that is absorbed. Only the main shares of the kinetic energy are given.", "The remaining notes are on the crystal's structure and ground state.", "The gap in r²SCAN is typically 20 to 30% too narrow, by our tests."], "structure": {"cell": {"a": 4.887, "c": 9.372}, "sites": [["Ba", "2a", 0, 0, 0], ["Al", "2c", "1/3", "2/3", 0.25], ["B", "2d", "2/3", "1/3", 0.25], ["O", "6h", 0.3829, 0.0555, 0.25], ["F", "4f", "1/3", "2/3", 0.0538]], "relaxed_in": "r²SCAN", "starting_structure": "a calculated one from the Materials Project"}, "values": {"infrared_active_lines": 14, "strongest_line_cm-1": 1288, "its_intensity_km_per_mol": 1381, "total_intensity_km_per_mol": 4774, "highest_polar_longitudinal_frequency_cm-1": 1384, "lines": [{"frequency_cm-1": 80, "symmetry": "E″", "relative_intensity": null, "raman_active": true, "kinetic_energy": "Ba 96%"}, {"frequency_cm-1": 121, "symmetry": "E′ (⊥ c)", "relative_intensity": 0, "raman_active": true, "kinetic_energy": "O 47%, Al 24%, F 18%", "motion": "shifts BO₃ groups"}, {"frequency_cm-1": 122, "symmetry": "E′ (⊥ c)", "relative_intensity": 18, "raman_active": true, "kinetic_energy": "Ba 46%, O 21%, F 18%"}, {"frequency_cm-1": 127, "symmetry": "A2″ (∥ c)", "relative_intensity": 12, "raman_active": false, "kinetic_energy": "Ba 47%, O 25%, F 16%"}, {"frequency_cm-1": 129, "symmetry": "E″", "relative_intensity": null, "raman_active": true, "kinetic_energy": "F 65%, O 33%"}, {"frequency_cm-1": 133, "symmetry": "A2′", "relative_intensity": null, "raman_active": false, "kinetic_energy": "Ba 98%"}, {"frequency_cm-1": 149, "symmetry": "A1″", "relative_intensity": null, "raman_active": false, "kinetic_energy": "O 35%, F 30%, Al 25%"}, {"frequency_cm-1": 155, "symmetry": "E″", "relative_intensity": null, "raman_active": true, "kinetic_energy": "F 61%, O 39%"}, {"frequency_cm-1": 248, "symmetry": "E′ (⊥ c)", "relative_intensity": 7, "raman_active": true, "kinetic_energy": "F 66%, O 24%"}, {"frequency_cm-1": 272, "symmetry": "E′ (⊥ c)", "relative_intensity": 0, "raman_active": true, "kinetic_energy": "F 79%, O 16%"}, {"frequency_cm-1": 346, "symmetry": "E″", "relative_intensity": null, "raman_active": true, "kinetic_energy": "O 69%, F 31%", "motion": "turns BO₃ groups"}, {"frequency_cm-1": 362, "symmetry": "A1′", "relative_intensity": null, "raman_active": true, "kinetic_energy": "F 60%, O 40%"}, {"frequency_cm-1": 364, "symmetry": "E″", "relative_intensity": null, "raman_active": true, "kinetic_energy": "O 59%, F 41%", "motion": "turns BO₃ groups"}, {"frequency_cm-1": 371, "symmetry": "A2′", "relative_intensity": null, "raman_active": false, "kinetic_energy": "O 57%, F 42%", "motion": "turns BO₃ groups"}, {"frequency_cm-1": 375, "symmetry": "A2″ (∥ c)", "relative_intensity": 5, "raman_active": false, "kinetic_energy": "O 34%, Al 27%, F 25%"}, {"frequency_cm-1": 386, "symmetry": "A1″", "relative_intensity": null, "raman_active": false, "kinetic_energy": "O 36%, F 34%, B 18%"}, {"frequency_cm-1": 471, "symmetry": "A1′", "relative_intensity": null, "raman_active": true, "kinetic_energy": "O 61%, F 39%", "motion": "turns BO₃ groups"}, {"frequency_cm-1": 485, "symmetry": "A2′", "relative_intensity": null, "raman_active": false, "kinetic_energy": "F 56%, O 43%"}, {"frequency_cm-1": 502, "symmetry": "A2″ (∥ c)", "relative_intensity": 35, "raman_active": false, "kinetic_energy": "Al 56%, F 43%", "motion": "stretches Al–F"}, {"frequency_cm-1": 515, "symmetry": "E′ (⊥ c)", "relative_intensity": 48, "raman_active": true, "kinetic_energy": "Al 55%, O 38%"}, {"frequency_cm-1": 517, "symmetry": "E′ (⊥ c)", "relative_intensity": 5, "raman_active": true, "kinetic_energy": "Al 55%, O 37%"}, {"frequency_cm-1": 547, "symmetry": "A1″", "relative_intensity": null, "raman_active": false, "kinetic_energy": "Al 55%, F 35%", "motion": "stretches Al–F"}, {"frequency_cm-1": 703, "symmetry": "A2″ (∥ c)", "relative_intensity": 11, "raman_active": false, "kinetic_energy": "B 75%, O 23%", "motion": "bends BO₃ groups"}, {"frequency_cm-1": 745, "symmetry": "A1″", "relative_intensity": null, "raman_active": false, "kinetic_energy": "B 62%, O 28%", "motion": "bends BO₃ groups"}, {"frequency_cm-1": 746, "symmetry": "E′ (⊥ c)", "relative_intensity": 0, "raman_active": true, "kinetic_energy": "O 72%, Al 20%", "motion": "bends BO₃ groups"}, {"frequency_cm-1": 747, "symmetry": "E′ (⊥ c)", "relative_intensity": 30, "raman_active": true, "kinetic_energy": "O 72%, Al 20%", "motion": "bends BO₃ groups"}, {"frequency_cm-1": 986, "symmetry": "A1′", "relative_intensity": null, "raman_active": true, "kinetic_energy": "O 100%", "motion": "stretches B–O symmetrically"}, {"frequency_cm-1": 988, "symmetry": "A2′", "relative_intensity": null, "raman_active": false, "kinetic_energy": "O 100%", "motion": "stretches B–O symmetrically"}, {"frequency_cm-1": 1288, "symmetry": "E′ (⊥ c)", "relative_intensity": 100, "raman_active": true, "kinetic_energy": "B 73%, O 27%", "motion": "stretches B–O antisymmetrically"}, {"frequency_cm-1": 1289, "symmetry": "E′ (⊥ c)", "relative_intensity": 75, "raman_active": true, "kinetic_energy": "B 73%, O 27%", "motion": "stretches B–O antisymmetrically"}]}, "ground_state": {"method": "r²SCAN", "program": "dft", "energy_above_hull_meV_per_atom": 0, "magnetic_order": "none"}, "notes_on_the_results": {"notes": ["The Born charges, as means over directions and each element's atoms, are 2.71 for Ba, 2.85 for Al, 2.12 for B, −1.74 for O and −1.23 for F. A line's dipole needn't follow from the mean Born charges, since their principal values run from 0.79 to 2.78 for B and from −2.48 to −1.23 for O."]}, "run_times": {"this_property": ["r²SCAN DFPT Γ-point phonons, permittivity and Born charges with their ground state (16 atoms, 75 k-points, further k-points of its own for the field's response): 27 s on 16 vCPUs (AMD EPYC)."]}}